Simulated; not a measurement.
{"formula": "NaBaPdH3", "space_group": "P6_3/mmc", "property": "elastic stiffness", "method": {"name": "r²SCAN, from the stresses under strains of about 1% with the atoms relaxed, at 0 K", "program": "dft", "known_error": "In our tests of r²SCAN on semiconductors and insulators without moments, the bulk modulus was typically 6% from the measured one (167 crystals), and the shear modulus 4%, mostly too high (57)."}, "notes": ["The constants are the independent ones, in Voigt's notation, with x along a and y in the plane of a and b.", "The first three moduli are a polycrystal's, as Hill's means of Reuss's and Voigt's bounds, and they give the sound speeds and the Debye temperature. The hydrostatic bulk modulus is a single crystal's, in the limit of zero pressure. The minimum conductivity is Cahill's estimate of what vibrations alone would carry in the same solid fully disordered, at high temperature, and isn't the crystal's.", "An elastically stable crystal can still have unstable vibrations.", "The remaining notes are on the crystal's structure and ground state.", "The gap in r²SCAN is typically 20 to 30% too narrow, by our tests."], "caution": "Some of these results are doubtful; see the notes after them.", "values": {"bulk_modulus_GPa": 38.3, "shear_modulus_GPa": 13.5, "young_modulus_GPa": 36.3, "poisson_ratio": 0.34, "elastically_stable": true, "elastic_constants_GPa": {"C11": 75.6, "C12": 25.2, "C13": 15.2, "C33": 81.8, "C44": 4.2}, "density_g_per_cm3": 4.64, "hydrostatic_bulk_modulus_GPa": 38.3, "bulk_modulus_bounds_GPa": [38.3, 38.3], "shear_modulus_bounds_GPa": [8.5, 18.5], "universal_anisotropy_index": 5.9, "bulk_over_shear_modulus": 2.83, "young_moduli_along_x_y_z_GPa": [65.9, 65.9, 77.2], "linear_compressibilities_along_x_y_z_per_TPa": [8.56, 8.56, 9.04], "longitudinal_sound_speed_km_per_s": 3.48, "transverse_sound_speed_km_per_s": 1.71, "mean_sound_speed_km_per_s": 1.92, "debye_temperature_K": 226, "minimum_lattice_thermal_conductivity_W_per_m_K": 0.6}, "structure": {"cell": {"a": 6.066, "c": 6.055}, "sites": [["Na", "2a", 0, 0, 0], ["Ba", "2c", "1/3", "2/3", 0.25], ["Pd", "2d", "1/3", "2/3", 0.75], ["H", "6h", 0.8312, 0.6624, 0.25]], "relaxed_in": "r²SCAN", "starting_structure": "a calculated one from the Materials Project"}, "ground_state": {"method": "r²SCAN", "program": "dft", "energy_above_hull_meV_per_atom": 0, "magnetic_order": "none"}, "notes_on_the_results": {"notes": ["The crystal is so anisotropic that its polycrystal's shear modulus, and what follows from that, is only a rough guide."]}, "run_times": {"this_property": ["r²SCAN relaxation in a fixed cell for the elastic constants, 3 runs (12 atoms, 5×5×5 k-mesh): from 14 s (1 step) to 15 s (2 steps) on 4 vCPUs (Intel Xeon), summing to 44 s.", "r²SCAN relaxation in a fixed cell for the elastic constants, 2 runs (12 atoms, 5×5×5 k-mesh, 4 steps): 13 to 20 s each on 16 vCPUs (Intel Xeon).", "Together these used 12 vCPU-minutes."]}}